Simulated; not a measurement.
{"material": "amorphous SiO₂/largely crystalline HfO₂ with an oxide layer of 50% Ba and 50% Pa", "family": "dipole layers between amorphous silica and largely crystalline hafnia", "design": {"dopant": "Ba", "codopant": "Pa", "share": 50}, "added_cations_1e14_per_cm2": {"Ba": 3.63, "Pa": 3.63}, "method": "Learned potentials made this structure. NEP89 quenched the two films, and PET-MAD relaxed them, and then, with every mass set to 25 u, melted the middle of the stack at 5000 K, held it at 3200 K for 4.5 ps, cooled it to 1400 K in 9 ps and then to 100 K, and relaxed it. r²SCAN at 500 eV (PAW, Γ point, dipole correction) then relaxed it for up to 12 steps, towards 0.12 eV/Å. Atoms tagged 0 stayed where the potentials put them, and those tagged 2 moved as one body. The undoped stacks' and crystalline oxides' values were calculated beforehand in the DFT code, with the same PAW files. A threshold shift is the vacuum step of a blank, which is the same stack with a layer of HfO₂, less this stack's.", "check_against_measurements": "This method missed its check: for six elements, differences between mean shifts were 0.32 V off, where 0.25 was allowed and predicting no change gives 0.44. That supports a large change's direction, and not its size. The other quantities are unchecked. No measured shift was compared for Ba. No measured shift was compared for Pa.", "limits": "There is no silicon channel, gate metal or fixed charge, and the layer was put at the interface by hand. The potentials have no explicit long-range electrostatics. PET-MAD's energies favour large dipoles more than r²SCAN's do, so it probably exaggerates differences between layers. The slab's free faces can set its gap. The melt's height is fixed by an assumed volume for each oxide, which the added thickness mostly repeats.", "note": "This is one small glass. Its step scatters from glass to glass by 0.6 to 1.2 V, depending on the layer, so only the mean of many is a prediction. A state's shares are as the DFT code divides it among the atoms, and another division would give other shares.", "zero_of_the_shifts": "The blank only adds HfO₂ to HfO₂, which should shift nothing, yet its vacuum step lies 0.26 ± 0.05 V from that of the stack with no layer, for an unknown cause. So the zero of these shifts is unsure by about that much, and those from the blank were mostly more negative than the measured ones.", "threshold_shift_of_all_cells_V": {"mean": -0.665, "standard_error": 0.073, "cells": 128, "mean_from_the_stack_with_no_layer": -0.401}, "r2SCAN": {"vacuum_step_hafnia_less_silica_eV": -0.728, "slab_gap_eV": 2.73, "highest_filled_state_shares": {"O": 0.94, "Si": 0.04, "Hf": 0.0, "Ba": 0.02, "Pa": 0.0}, "lowest_empty_state_shares": {"O": 0.08, "Si": 0.0, "Hf": 0.0, "Ba": 0.0, "Pa": 0.91}, "threshold_shift_V": -0.611, "largest_force_left_eV_per_angstrom": 0.968, "dopants": {"Ba": {"effective_coordination_number": 5.55, "oxygen_bond_angstrom": 2.744, "share_of_its_oxygens_on_Si": 0.74, "share_of_its_oxygens_on_Hf": 0.26}, "Pa": {"effective_coordination_number": 5.18, "oxygen_bond_angstrom": 2.162, "share_of_its_oxygens_on_Si": 0.25, "share_of_its_oxygens_on_Hf": 0.65}}, "Si_O_Si_bridges": 42, "oxygens_on_one_Si": 13, "O_O_bonds": 0}, "structure_from_the_learned_potentials": {"cell_angstrom": [10.5, 10.5, 30.0], "elements": "O Si O O O O Si O O O Si O O O Si O O Si O Si O Si O O O Si O Si Si O Si Si O O O O Si O O O O O Si O O O O O Si Si Si Si O O O O O O O O Si O O Si Si Si O O Si O Si O Hf O O O Hf Hf Hf O O O Hf Hf O O O Hf Hf O O Hf O O O O Hf O O Hf Hf Hf O O O O O O Hf O Hf O O O O O Hf O Hf Hf O Hf O Hf O O O O O O Hf O Hf O O O O O Hf Hf O O O O Ba Ba O O O Pa O Ba Ba O Pa O O O O O O Pa Pa O O O", "tags": "1010111101100101101110101000101111011100001000010010101001000001011011002222222111221221121211111221122211222111212121212121212122112212121112111111111111111111111111", "positions_angstrom": [[7.956, 3.824, 11.245], [9.276, 6.598, 8.918], [1.262, 10.25, 10.375], [2.996, 5.014, 5.201], [0.052, 4.675, 11.166], [7.782, 9.448, 17.092], [6.585, 5.308, 16.108], [6.97, 2.622, 13.548], [1.563, 6.036, 6.932], [6.228, 4.894, 12.666], [0.058, 0.598, 11.196], [9.256, 2.443, 7.486], [2.486, 1.594, 8.926], [8.762, 6.287, 10.409], [8.118, 1.306, 7.375], [9.111, 0.272, 10.5], [0.356, 4.784, 15.127], [5.619, 5.34, 8.472], [6.828, 1.714, 11.288], [2.721, 0.349, 9.917], [9.235, 7.748, 19.198], [3.418, 9.474, 7.455], [3.006, 2.518, 13.419], [8.483, 7.932, 8.4], [5.319, 5.425, 10.002], [4.455, 5.193, 5.904], [5.246, 6.572, 5.542], [1.819, 4.564, 6.268], [8.986, 5.011, 11.442], [4.248, 5.209, 7.562], [3.443, 2.603, 11.888], [0.92, 3.509, 10.396], [1.393, 0.526, 18.453], [6.702, 6.287, 14.78], [0.328, 7.123, 8.864], [6.844, 7.476, 12.389], [6.566, 3.202, 12.049], [2.46, 3.633, 10.949], [0.644, 3.569, 8.773], [4.739, 2.2, 7.618], [10.146, 8.079, 6.49], [4.772, 8.794, 6.879], [7.108, 6.098, 13.236], [6.522, 4.073, 7.953], [7.016, 1.912, 6.341], [3.622, 9.763, 9.058], [6.17, 6.789, 8.0], [3.365, 1.045, 11.245], [5.922, 2.996, 6.862], [5.887, 7.631, 6.626], [7.492, 0.646, 10.336], [8.675, 8.676, 6.974], [0.106, 0.07, 12.696], [8.685, 10.321, 7.023], [0.34, 2.15, 10.991], [0.257, 4.085, 6.165], [2.465, 3.141, 6.79], [1.13, 7.55, 13.658], [2.119, 8.528, 7.308], [7.323, 1.287, 8.789], [10.026, 3.853, 7.619], [3.101, 0.407, 6.722], [5.366, 3.873, 5.602], [6.301, 9.087, 12.313], [0.922, 7.451, 7.371], [7.03, 2.55, 15.15], [4.728, 8.993, 12.493], [9.201, 5.213, 8.019], [1.177, 10.274, 16.996], [6.833, 9.694, 10.841], [3.167, 1.871, 7.47], [7.318, 8.254, 6.136], [9.705, 2.411, 23.269], [8.35, 9.415, 24.73], [3.099, 5.91, 24.74], [8.35, 5.91, 24.731], [9.718, 5.91, 23.263], [7.048, 4.158, 24.369], [9.718, 9.412, 23.261], [9.372, 4.038, 18.935], [7.035, 1.193, 18.777], [6.743, 5.827, 20.787], [1.803, 7.66, 24.37], [7.055, 7.661, 24.361], [0.896, 8.704, 17.533], [8.291, 0.675, 22.779], [5.9, 2.413, 24.798], [0.312, 2.376, 19.26], [3.204, 8.151, 17.25], [3.042, 4.153, 22.788], [4.112, 3.968, 19.053], [1.795, 0.663, 24.377], [6.672, 4.136, 19.023], [4.27, 9.411, 21.224], [9.523, 2.51, 21.063], [6.161, 7.684, 19.043], [0.194, 9.305, 19.554], [0.648, 2.411, 24.799], [5.57, 4.158, 22.985], [5.593, 2.509, 19.514], [2.944, 3.978, 20.69], [4.466, 5.911, 23.267], [0.322, 4.158, 22.986], [5.91, 5.916, 24.789], [0.76, 3.015, 17.399], [1.27, 4.536, 19.863], [3.054, 7.663, 22.785], [5.569, 0.665, 22.985], [4.453, 2.412, 23.276], [6.955, 2.446, 21.015], [3.113, 0.438, 20.371], [2.534, 6.715, 15.986], [5.911, 9.409, 24.791], [3.53, 6.784, 18.747], [5.58, 7.662, 22.973], [9.355, 9.454, 21.157], [7.048, 0.664, 24.368], [9.343, 5.805, 21.08], [4.465, 9.412, 23.269], [10.454, 5.968, 19.35], [3.091, 2.414, 24.758], [3.067, 7.827, 20.542], [8.292, 4.152, 22.781], [5.314, 5.766, 19.104], [0.658, 5.914, 24.794], [1.638, 9.655, 20.866], [3.099, 9.414, 24.741], [4.29, 2.338, 21.126], [0.322, 0.665, 22.986], [3.04, 0.674, 22.79], [8.081, 4.139, 20.595], [10.425, 0.268, 16.107], [1.797, 4.158, 24.376], [8.342, 2.413, 24.748], [4.924, 3.183, 11.682], [0.332, 7.662, 22.976], [8.713, 5.746, 12.906], [8.305, 7.663, 22.776], [8.178, 0.796, 20.636], [9.707, 4.069, 16.622], [3.347, 9.23, 18.986], [0.658, 9.408, 24.792], [4.003, 5.899, 21.053], [7.274, 9.766, 13.464], [2.864, 3.905, 15.945], [9.573, 8.3, 12.129], [9.253, 8.35, 14.872], [2.552, 9.994, 16.196], [4.974, 8.832, 16.687], [7.631, 7.769, 20.622], [6.864, 9.759, 20.396], [2.741, 10.252, 13.622], [4.06, 6.18, 11.761], [1.899, 2.15, 20.456], [0.464, 6.948, 15.433], [5.41, 5.808, 17.075], [9.628, 0.642, 19.254], [8.584, 2.677, 15.648], [6.624, 1.06, 15.697], [6.076, 3.762, 15.72], [4.438, 0.986, 18.802], [8.422, 10.221, 15.283], [5.97, 9.924, 18.111], [0.048, 5.98, 17.359], [8.074, 5.257, 16.668], [1.17, 7.384, 20.042]]}, "structure_after_r2SCAN": {"cell_angstrom": [10.5, 10.5, 30.0], "elements": "O Si O O O O Si O O O Si O O O Si O O Si O Si O Si O O O Si O Si Si O Si Si O O O O Si O O O O O Si O O O O O Si Si Si Si O O O O O O O O Si O O Si Si Si O O Si O Si O Hf O O O Hf Hf Hf O O O Hf Hf O O O Hf Hf O O Hf O O O O Hf O O Hf Hf Hf O O O O O O Hf O Hf O O O O O Hf O Hf Hf O Hf O Hf O O O O O O Hf O Hf O O O O O Hf Hf O O O O Ba Ba O O O Pa O Ba Ba O Pa O O O O O O Pa Pa O O O", "tags": "1010111101100101101110101000101111011100001000010010101001000001011011002222222111221221121211111221122211222111212121212121212122112212121112111111111111111111111111", "positions_angstrom": [[8.224, 3.75, 11.182], [9.276, 6.598, 8.918], [1.391, 10.305, 10.536], [2.996, 5.014, 5.201], [0.27, 4.765, 11.103], [8.726, 9.803, 16.552], [6.99, 5.402, 15.973], [7.202, 2.701, 13.494], [1.563, 6.036, 6.932], [6.503, 4.964, 12.5], [0.121, 0.705, 11.178], [9.256, 2.443, 7.486], [2.486, 1.594, 8.926], [8.838, 6.263, 10.411], [8.118, 1.306, 7.375], [9.27, 0.411, 10.341], [0.725, 5.04, 14.785], [5.619, 5.34, 8.472], [6.966, 1.705, 11.295], [2.814, 0.391, 9.926], [9.718, 7.723, 18.873], [3.418, 9.474, 7.455], [3.22, 2.55, 13.307], [8.483, 7.932, 8.4], [5.292, 5.458, 9.992], [4.455, 5.193, 5.904], [5.246, 6.572, 5.542], [1.819, 4.564, 6.268], [9.189, 4.984, 11.397], [4.248, 5.209, 7.562], [3.656, 2.683, 11.783], [1.085, 3.548, 10.356], [2.07, 0.509, 18.006], [6.936, 6.335, 14.617], [0.328, 7.123, 8.864], [7.205, 7.534, 12.282], [6.78, 3.247, 11.986], [2.647, 3.656, 10.823], [0.644, 3.569, 8.773], [4.739, 2.2, 7.618], [10.146, 8.079, 6.49], [4.772, 8.794, 6.879], [7.399, 6.145, 13.099], [6.522, 4.073, 7.953], [7.016, 1.912, 6.341], [3.622, 9.763, 9.058], [6.17, 6.789, 8.0], [3.599, 1.11, 11.137], [5.922, 2.996, 6.862], [5.887, 7.631, 6.626], [7.616, 0.678, 10.298], [8.675, 8.676, 6.974], [0.007, 0.177, 12.692], [8.685, 10.321, 7.023], [0.528, 2.23, 11.075], [0.257, 4.085, 6.165], [2.465, 3.141, 6.79], [1.827, 7.616, 13.338], [2.119, 8.528, 7.308], [7.323, 1.287, 8.789], [10.026, 3.853, 7.619], [3.101, 0.407, 6.722], [5.366, 3.873, 5.602], [6.69, 9.133, 12.277], [0.922, 7.451, 7.371], [7.426, 2.598, 15.069], [5.127, 9.056, 12.556], [9.201, 5.213, 8.019], [1.838, 10.097, 16.663], [7.054, 9.7, 10.753], [3.167, 1.871, 7.47], [7.318, 8.254, 6.136], [10.233, 2.423, 22.918], [8.878, 9.427, 24.378], [3.627, 5.923, 24.388], [8.877, 5.922, 24.38], [10.245, 5.922, 22.911], [7.576, 4.17, 24.017], [10.245, 9.424, 22.909], [9.878, 4.085, 18.587], [7.734, 1.442, 18.371], [7.295, 5.856, 20.558], [2.331, 7.672, 24.018], [7.582, 7.673, 24.009], [1.063, 8.724, 17.204], [8.819, 0.687, 22.428], [6.428, 2.425, 24.446], [0.846, 2.422, 18.881], [4.309, 7.91, 16.914], [3.569, 4.165, 22.437], [4.623, 3.943, 18.711], [2.323, 0.675, 24.025], [7.175, 4.207, 18.738], [4.8, 9.427, 20.839], [10.079, 2.548, 20.699], [6.67, 7.621, 18.809], [0.694, 9.29, 19.184], [1.175, 2.423, 24.448], [6.098, 4.17, 22.633], [6.136, 2.538, 19.19], [3.457, 3.933, 20.353], [4.993, 5.923, 22.916], [0.849, 4.17, 22.635], [6.437, 5.928, 24.438], [1.199, 3.059, 17.002], [1.793, 4.502, 19.507], [3.582, 7.675, 22.434], [6.097, 0.677, 22.633], [4.981, 2.424, 22.925], [7.499, 2.462, 20.692], [3.682, 0.389, 19.862], [3.17, 6.671, 15.714], [6.438, 9.422, 24.439], [3.999, 6.665, 18.518], [6.108, 7.675, 22.622], [9.858, 9.47, 20.802], [7.576, 0.676, 24.017], [9.873, 5.822, 20.746], [4.992, 9.425, 22.917], [10.988, 5.978, 19.037], [3.619, 2.426, 24.406], [3.566, 7.848, 20.186], [8.82, 4.164, 22.429], [5.829, 5.767, 18.989], [1.186, 5.926, 24.442], [2.207, 9.67, 20.428], [3.627, 9.426, 24.39], [4.827, 2.324, 20.76], [0.849, 0.677, 22.634], [3.568, 0.687, 22.439], [8.614, 4.167, 20.282], [11.402, 0.271, 15.478], [2.324, 4.17, 24.024], [8.87, 2.425, 24.397], [5.137, 3.251, 11.627], [0.86, 7.674, 22.625], [8.989, 5.719, 12.856], [8.833, 7.675, 22.424], [8.766, 0.835, 20.302], [10.18, 4.225, 16.289], [3.891, 9.116, 18.535], [1.185, 9.42, 24.441], [4.559, 5.868, 20.747], [7.758, 9.845, 13.312], [3.418, 4.003, 15.927], [10.211, 8.121, 11.882], [9.96, 8.446, 14.443], [3.189, 9.471, 15.94], [5.945, 8.872, 16.345], [8.141, 7.81, 20.277], [7.479, 9.857, 19.802], [3.089, 10.343, 13.497], [4.298, 6.419, 11.875], [2.474, 2.121, 20.0], [1.13, 7.117, 15.208], [5.782, 5.981, 16.873], [10.25, 0.665, 18.924], [9.028, 2.733, 15.383], [7.019, 1.127, 15.634], [6.516, 3.819, 15.714], [5.128, 0.969, 18.363], [9.307, 10.418, 14.721], [6.85, 10.261, 17.501], [0.619, 6.004, 17.049], [8.52, 5.396, 16.417], [1.668, 7.393, 19.734]]}, "run_times": ["melt and quench of 2 cells with the learned potential PET-MAD, 64 runs (166 atoms): 2,533 to 7,048 s each on 4 vCPUs (AMD EPYC, Intel Xeon).", "r²SCAN relaxation, 128 runs (166 atoms): 292 to 1,799 s each on 16 vCPUs (AMD EPYC, Intel Xeon).", "HSE06 single point, 4 runs (166 atoms): 450 to 884 s each on 16 vCPUs (AMD EPYC, Intel Xeon)."]}